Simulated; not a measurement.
{"formula": "NbNi2Rh", "space_group": "Pmmn", "property": "plasma frequency and Fermi velocity", "method": {"name": "r²SCAN", "program": "The DFT code and BoltzTraP2 26.3.1", "known_error": "In our tests on 28 metals, its plasma frequencies missed the measured ones by 13% in the median and were mostly too high, most of all in the magnets Fe and FeSn, at 1.7 and 2.6 times the measured."}, "notes": ["BoltzTraP2 interpolated the bands from 2178 irreducible k-points. The sums over the Fermi surface are at 300 K, without spin–orbit coupling. The plasma frequency is Drude's, unscreened. All electrons are taken to have one mean free path λ, which isn't calculated. Correlations that make electrons heavier are left out."], "structure": {"origin_choice": 2, "cell": {"a": 4.244, "b": 5.26, "c": 4.618}, "sites": [["Nb", "2a", 0.25, 0.25, 0.1638], ["Ni", "4e", 0.25, 0.0013, 0.6578], ["Rh", "2b", 0.25, 0.75, 0.1806]], "relaxed_in": "r²SCAN", "starting_structure": "a calculated one, made by putting other elements into a structure from the Materials Project or the Crystallography Open Database and relaxing it with the learned potential PET-OMat"}, "values": {"plasma_frequency_eV": 2.76, "rms_fermi_velocity_1e5_m_per_s": 3.23, "resistivity_times_mean_free_path_1e-16_ohm_m2": 24.3, "lowest_plasma_frequency_eV": 2.57, "highest_plasma_frequency_eV": 2.87, "resistivity_times_mean_free_path_along_best_axis_1e-16_ohm_m2": 21.5, "resistivity_times_mean_free_path_along_worst_axis_1e-16_ohm_m2": 26.6}, "ground_state": {"method": "r²SCAN", "program": "dft", "energy_above_hull_meV_per_atom": 4, "magnetic_order": "none"}, "notes_on_the_results": {"notes": ["The plasma frequency is 2.87 eV along a, 2.82 along c and 2.57 along b, with a root mean square of 2.76. On their own k-mesh, these sums have 0.36 states per eV and atom at the Fermi level.", "The resistivity times λ is 21.5 × 10⁻¹⁶ Ω m² along c, 25.5 along a and 26.6 along b, with a harmonic mean of 24.3."]}, "run_times": {"this_property": ["r²SCAN single point with band energies (8 atoms, 420 k-points, bands at 128 k-points): 18 s on 4 vCPUs (AMD EPYC).", "r²SCAN single point with band energies, 7 runs (8 atoms, 420 k-points): from 11 s (bands at 320 k-points) to 15 s (bands at 1,089 k-points) on 16 vCPUs (AMD EPYC), summing to 96 s.", "BoltzTraP2, band interpolation and Boltzmann transport, 4 runs (8 atoms, 8 bands): from 4 s (128 irreducible k-points) to 26 s (2,178 irreducible k-points) on 4 vCPUs (Intel Xeon), summing to 42 s.", "Together these used 30 vCPU-minutes."]}}